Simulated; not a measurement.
{"formula": "Ti3Zn2Ga2", "space_group": "Cmmm", "property": "electric field gradients and quadrupole couplings", "method": {"name": "r²SCAN", "program": "dft", "known_error": "In our tests on 74 crystals, none a known magnet or with a U, 83 quadrupole couplings lay typically 10% from the measured ones, but small ones can be far off, and in four salts with nearly degenerate d orbitals Fe's Mössbauer splittings were mostly 1.6 to 3 times too large."}, "notes": ["The gradients are for atoms at rest. Vzz is the tensor's principal value of largest size. A coupling is the size of eQVzz/h, for the isotope's tabulated quadrupole moment Q (Stone, IAEA, INDC(NDS)-0833, 2021). A site's number counts its element's sites in the structure's order.", "The gradients are those of the magnetic state, whose order, uneven filling of the orbitals or slight distortion can give a site a gradient or an asymmetry that the structure's symmetry forbids. Where it makes a site's atoms differ, the largest is given. An NQR line leaves out the hyperfine field of that order, which would split it.", "The remaining notes are on the crystal's structure and ground state.", "r²SCAN can give a metal moments that are too large, or that the real one lacks, and can choose the wrong order."], "caution": "Some of these results are doubtful; see the notes after them.", "structure": {"cell": {"a": 4.093, "b": 18.339, "c": 2.839}, "sites": [["Ti", "2a", 0, 0, 0], ["Ti", "4i", 0, 0.1505, 0], ["Zn", "4j", 0, 0.2844, 0.5], ["Ga", "4j", 0, 0.4241, 0.5]], "relaxed_in": "r²SCAN", "starting_structure": "a calculated one from the Alexandria database"}, "values": {"sites": {"Ti1": {"Vzz_1e21_V_per_m2": -1.63, "asymmetry": 0.99, "isotope": "49Ti", "quadrupole_coupling_size_MHz": 9.74, "highest_NQR_line_MHz": 1.87}, "Ti2": {"Vzz_1e21_V_per_m2": -4.66, "asymmetry": 0.29, "isotope": "49Ti", "quadrupole_coupling_size_MHz": 27.9, "highest_NQR_line_MHz": 5.92}, "Zn": {"Vzz_1e21_V_per_m2": 3.97, "asymmetry": 0.77, "isotope": "67Zn", "quadrupole_coupling_size_MHz": 11.7, "highest_NQR_line_MHz": 3.22}, "Ga": {"Vzz_1e21_V_per_m2": -7.62, "asymmetry": 0.35, "Vzz_axis": "along a", "isotope": "69Ga", "quadrupole_coupling_size_MHz": 31.5, "highest_NQR_line_MHz": 16.1}}}, "ground_state": {"method": "r²SCAN", "program": "dft", "energy_above_hull_meV_per_atom": 35, "magnetic_order": "antiferromagnetic"}, "notes_on_the_results": {"notes": ["By Löwdin's projections, Ga's p orbital along the axis of Vzz holds 1.05 electrons, and the two across it 0.84 each on average. These counts move charge from anions to cations, so they compare only between sites with like neighbours, and to about 0.03 electron. In our tests such counts followed large changes of a gradient, but not always those of about 10%.", "At Ti1, Ti2 and Zn, a coarser mesh of k-points may change the gradient by up to a quarter, or by 0.04 × 10²¹ V/m² where it is small.", "Where the asymmetry is near 1, Vzz's sign and axis say little."]}, "run_times": {"this_property": ["r²SCAN single point with electric field gradients, 2 runs (14 atoms, spin-polarised): 73 s (440 k-points) and 2.8 min (896 k-points) on 16 vCPUs (AMD EPYC).", "r²SCAN single point (14 atoms, 440 k-points, spin-polarised): 1.7 min on 16 vCPUs (AMD EPYC).", "Together these used 92 vCPU-minutes."]}}